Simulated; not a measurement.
{"material": "amorphous Sr₀.₇Hf₀.₃O₁.₃ on Si", "family": "amorphous insulators on silicon, germanium and other cubic channels", "design": {"channel": "Si", "host": "Sr", "guest": "Hf", "share": 0.3, "nitrogen": 0}, "what": "band alignment of amorphous Sr₀.₇Hf₀.₃O₁.₃ and Si(001), as the mean of 10 stacks", "method": "A stack is periodic, with two abrupt interfaces on Si(001), and has no native oxide, interlayer or hydrogen. No fixed charge is added. The insulator has just enough extra anions to take the electrons of the faces' cut bonds. The insulator was melted and quenched between the faces by the learned potential PET-MAD, with every mass set to 25 u, under restraints that keep the channel whole, its back bonds free of anions, the anions apart and the film unpolarised. Then r²SCAN relaxed it for up to about eight steps at one k-point, with the channel's inner planes held, and lined up the two sides by the potentials at their atoms. The insulator's edges are medians over 6 cells of the glass alone, which PET-MAD quenched and r²SCAN relaxed. They are from PBE0 with 1/ε∞ of exact exchange, in one snapshot of PET-MAD's zero-point and 300 K vibrations. The channel's edges are HSE06's at r²SCAN's lattice, with the valence edge raised as spin–orbit coupling raises r²SCAN's. The code is our DFT code, but for the channel's lattice and spin–orbit shift and the glass's ε∞, which are VASP's. VASP is version 6.6.1, in our patched build r9 for the channel, and our patched build r10 for the permittivity. Stacks and cells of the glass are tested by their structures, with limits of our own, and those that fail are left out of the means. A stack fails if no chain of bonds leads through its insulator, if it holds a molecule of N₂, or if it partly crystallised. A cell of the glass fails for either of the last two reasons, and also counts as partly crystallised if neighbouring cations' bond-order vectors q₆ overlap by over 0.5 on average. One with a bond between two anions is also run in r²SCAN on 2×2×2 k-points, and fails unless it has a gap of at least 0.5 eV there. Any that fail several tests are counted under only one. The method's own check against measurements was made without these tests. PET-MAD gives forces in two ways, as the gradient of its energy and by a quicker direct prediction, which needn't agree with it. The glass alone was quenched with the gradient. The stacks, and the glasses in the method's own check against measurements, were quenched with the direct forces. On average, the middles of the stacks' films are 95% as dense as the glass. The optical permittivity is from r²SCAN in VASP.", "check_against_measurements": {"summary": "This method failed its check, against internal photoemission from one group on 12 channels and photoemission from seven groups on silicon. Between channels, a change in the insulator's conduction edge over the channel's valence edge was 0.68 eV off (root mean square), where 0.5 was allowed and predicting no change gives 0.70. A change of insulator was 0.69 eV off for electrons, against 0.64, and 0.87 for holes, against 0.92. Without silica, both were about twice as far off as predicting no change. Against internal photoemission, the conduction edges of insulators other than silica lay 0.5 eV too low on silicon, on average, and 0.5 eV too high on germanium. Barriers for holes were 0.7 eV too high on average, and Al₂O₃'s and HfO₂'s on silicon 0.9 to 2.3 eV too high. Nine of the alloy channels weren't compared, SiGe among them. The channel's gap, which the barrier for electrons subtracts, is unchecked, as are the density, the permittivity and the bonds.", "properties": {}}, "caveats": ["The potential feels no long-range field, and it sets where the ions near the interface end up, and so the interface's dipole. Melting eight pairs again in r²SCAN moved their mean barriers by up to 0.7 eV, and the standard errors leave that out.", "A stack has a gap if r²SCAN gives it over 0.3 eV at its one k-point. The others are averaged in, and the mean is unsound if they are the majority.", "By our own rule, a cell is partly crystallised if its cations' strongest Bragg peak is over half a perfect crystal's. Glassy ones have 0.15 to 0.4 of it, and some lie between.", "The hybrid's gaps of these glasses can miss those of real films by about 2 eV either way. Silica's is 9.9 eV against a measured 8.9 (Afanas'ev and Stesmans, 2000)."], "percent_of_stacks_with_a_gap": 100.0, "channel_gap_ev": 1.117, "values": {"electron_barrier_ev": 1.325, "hole_barrier_ev": 2.637, "insulator_gap_ev": 5.08, "density_g_cm3": 5.565, "optical_permittivity": 3.302}, "standard_errors_of_sampling": {"electron_barrier_ev": 0.092, "hole_barrier_ev": 0.112, "insulator_gap_ev": 0.097, "density_g_cm3": 0.039, "optical_permittivity": 0.022}, "standard_deviation_between_stacks_ev": 0.199, "with_the_glass_edges_from": {"r2scan": {"electron_barrier_ev": 0.648, "hole_barrier_ev": 1.435}, "hse06": {"electron_barrier_ev": 0.9, "hole_barrier_ev": 2.114}, "dielectric_dependent_pbe0_at_rest": {"electron_barrier_ev": 1.378, "hole_barrier_ev": 2.819}}, "tests_of_the_structures": {"stacks": {"calculated": 10, "passed": 10}, "cells_of_the_glass": {"calculated": 6, "passed": 6}}, "definitions": "The barrier for holes is the channel's valence edge less the insulator's, and that for electrons is the insulator's conduction edge less the channel's. By our own rule, the glass's valence edge passes over one filled level for every 20 anions, which in oxides usually puts it 0.2 to 0.7 eV under the highest, and with nitrogen can put it further. Its conduction edge passes over up to as many empty levels that are spread over fewer than ten atoms.", "run_times": ["r²SCAN and HSE06 on the channel's crystal in our DFT code (8 atoms): 26 s on 16 vCPUs (Intel Xeon).", "melt and quench of the insulator on the channel with PET-MAD, 10 runs (212 atoms): 420 to 1,665 s each on 16 vCPUs (AMD EPYC, Intel Xeon).", "r²SCAN relaxation of the stack in our DFT code, 10 runs (212 atoms): 144 to 443 s each on 16 vCPUs (AMD EPYC, Intel Xeon).", "melt, quench and vibrations of the glass with PET-MAD, on its energy's gradient, 6 runs (99 atoms): 1,680 to 2,573 s each on 4 vCPUs (Intel Xeon).", "r²SCAN relaxation of the glass in our DFT code, 6 runs (99 atoms): 107 to 550 s each on 16 vCPUs (AMD EPYC).", "levels of the glass in our DFT code, once with HSE06 and twice with dielectric-dependent PBE0, 6 runs (99 atoms): 433 to 685 s each on 16 vCPUs (AMD EPYC, Intel Xeon)."]}